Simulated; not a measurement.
{"formula": "Mn3Ru4Al", "space_group": "Pmmm", "property": "relaxed structure and formation energy", "method": {"name": "r²SCAN", "program": "dft", "known_error": "On magnetic metals in our tests, it missed measured formation enthalpies by 0.08 eV per atom and volumes by 2% on average. Its competing phases and elements may have used any of our builds. Put on one zero, their energies agreed within 0.13 meV per atom in nine of ten, but about one magnetic run in fifty ended in another state."}, "notes": ["A learned potential took the relaxation's first steps, and DFT finished it. No distortion of lower symmetry was looked for, except any that an order of spins or orbitals brings, so the crystal may be unstable against one.", "The hull is built from a list of measured and predicted phases of these elements, in the same method. Most of those were relaxed by a learned potential and then loosely by DFT, which in a few left the potential's cell as it was.", "In our tests the cohesive energies of 22 transition metals missed by 0.4 eV per atom on average, and a compound carries its elements' errors in proportion.", "The states at the Fermi level are averaged over about 0.1 eV.", "A label such as Mn1 counts that element's sites, in the structure's order.", "The formation energy is relative to antiferromagnetic δ-Mn (lower in r²SCAN than its usual form), hcp Ru and fcc Al.", "Our list of phases has no other structure of this formula, so none was compared.", "r²SCAN can give a metal moments that are too large, or that the real one lacks, and can choose the wrong order.", "r²SCAN's large moments on Mn made several metals' volumes over 5% too large in our tests."], "structure": {"cell": {"a": 3.017, "b": 4.202, "c": 8.413}, "sites": [["Mn", "1a", 0, 0, 0], ["Mn", "2r", 0, 0.5, 0.2507], ["Ru", "1f", 0.5, 0.5, 0], ["Ru", "1h", 0.5, 0.5, 0.5], ["Ru", "2s", 0.5, 0, 0.2461], ["Al", "1c", 0, 0, 0.5]], "relaxed_in": "r²SCAN", "before_relaxation": {"source": "a calculated one from the Alexandria database", "space_group": "Pmmm", "cell": {"a": 3.004, "b": 4.233, "c": 8.459}, "sites": [["Mn", "1a", 0, 0, 0], ["Mn", "2r", 0, 0.5, 0.2519], ["Ru", "1f", 0.5, 0.5, 0], ["Ru", "1h", 0.5, 0.5, 0.5], ["Ru", "2s", 0.5, 0, 0.2451], ["Al", "1c", 0, 0, 0.5]]}}, "values": {"formation_energy_eV_per_atom": -0.283, "energy_above_hull_meV_per_atom": 21, "cohesive_energy_eV_per_atom": 5.09, "band_gap_eV": 0.0, "states_at_fermi_level_per_eV_per_atom": 0.57, "unenhanced_sommerfeld_coefficient_mJ_per_K2_per_mol_of_atoms": 1.35, "density_g_per_cm3": 9.28, "volume_Å3_per_atom": 13.33, "magnetic_order": "ferrimagnetic", "kind_of_order_is_decided_in_this_method": true, "net_moment_μB_per_formula_unit": 3.34, "dimensions_of_bonding": 3, "is_polar": false, "nearest_neighbours_Å": {"Mn–Ru": 2.56, "Ru–Al": 2.59}, "neighbours": {"Mn1": "8 Ru (4 at 2.56 and 4 at 2.59 Å) and 6 Mn (4 at 2.98 and 2 at 3.02 Å)", "Mn2": "8 Ru (2 at 2.58 and 6 at 2.59 Å), 2 Al at 2.97 Å and 4 Mn (2 at 2.98 and 2 at 3.02 Å)", "Ru1": "8 Mn at 2.59 Å and 6 Ru (4 at 2.95 and 2 at 3.02 Å)", "Ru2": "4 Mn at 2.58 Å, 4 Al at 2.59 Å and 6 Ru (4 at 3.00 and 2 at 3.02 Å)", "Ru3": "6 Mn (2 at 2.56 and 4 at 2.59 Å), 2 Al at 2.62 Å and 6 Ru (2 at 2.95, 2 at 3.00 and 2 at 3.02 Å)", "Al": "8 Ru (4 at 2.59 and 4 at 2.62 Å), 4 Mn at 2.97 Å and 2 Al at 3.02 Å"}, "lowest_mixture_of_other_formulas": [{"formula": "MnRu", "space_group": "Pm-3m", "share_of_atoms": 0.5, "formation_energy_eV_per_atom": -0.122, "structure_is_by_analogy": true}, {"formula": "Ru2MnAl", "space_group": "Fm-3m", "share_of_atoms": 0.5, "formation_energy_eV_per_atom": -0.486, "structure_is_from": "the Materials Project"}], "energy_above_that_mixture_meV_per_atom": 21}, "run_times": {"relaxation_and_ground_state": ["The learned potential PET-OMat, first guess at the structure, which DFT may not use (8 atoms): 11 s on 4 vCPUs (AMD EPYC).", "r²SCAN single point, 2 runs (8 atoms, spin-polarised): 22 s (80 k-points) and 56 s (420 k-points, light settings) on 4 vCPUs (AMD EPYC).", "r²SCAN relaxation, 4 runs (spin-polarised): from 14 s (8 atoms, 378 k-points, 5 steps) to 39 s (16 atoms, 189 k-points, 6 steps) on 16 vCPUs (AMD EPYC), summing to 84 s.", "r²SCAN single point, 7 runs (8 atoms, spin-polarised, light settings): from 18 s to 27 s (both of those: 420 k-points) on 4 vCPUs (AMD EPYC), summing to 2.4 min.", "r²SCAN single point, 17 runs (spin-polarised): from 11 s (16 atoms, 224 k-points, light settings) to 24 s (16 atoms, 240 k-points, light settings) on 16 vCPUs (AMD EPYC), summing to 4.2 min.", "r²SCAN single point with band energies (8 atoms, 800 k-points, bands at 353 k-points, spin-polarised): 25 s on 16 vCPUs (AMD EPYC).", "Together these used 1.9 vCPU-hours."]}}